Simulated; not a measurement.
{"formula": "ZnGaON", "space_group": "Pmc2_1", "property": "relaxed structure and formation energy", "method": {"name": "r²SCAN", "program": "dft", "known_error": "On compounds other than oxides and halides in our tests, it missed measured formation enthalpies by 0.06 eV per atom and volumes by 1.6% on average. Its competing phases and elements may have used any of our builds. Put on one zero, their energies agreed within 0.13 meV per atom in nine of ten, but about one magnetic run in fifty ended in another state."}, "notes": ["A learned potential took the relaxation's first steps, and DFT finished it. No distortion of lower symmetry was looked for, except any that an order of spins or orbitals brings, so the crystal may be unstable against one.", "The hull is built from a list of measured and predicted phases of these elements, in the same method. Most of those were relaxed by a learned potential and then loosely by DFT, which in a few left the potential's cell as it was.", "The formation energy is relative to hcp Zn, α-Ga, O₂ molecules and N₂ molecules.", "The gap of an oxide of Zn, Cd, In or tetravalent Sn in r²SCAN is often half the real one."], "structure": {"cell": {"a": 3.203, "b": 5.593, "c": 5.199}, "sites": [["Zn", "2a", 0, 0.1532, 0], ["Ga", "2b", 0.5, 0.329, 0.4868], ["O", "2b", 0.5, 0.3481, 0.8582], ["N", "2a", 0, 0.1821, 0.3791]], "relaxed_in": "r²SCAN", "before_relaxation": {"source": "a calculated one from the Open Quantum Materials Database", "space_group": "Pmc2_1", "cell": {"a": 3.217, "b": 5.609, "c": 5.239}, "sites": [["Zn", "2a", 0, 0.1533, 0], ["Ga", "2b", 0.5, 0.3282, 0.4859], ["O", "2b", 0.5, 0.3474, 0.8575], ["N", "2a", 0, 0.1821, 0.3782]]}}, "values": {"formation_energy_eV_per_atom": -1.112, "energy_above_hull_meV_per_atom": 42, "cohesive_energy_eV_per_atom": 4.1, "band_gap_eV": 1.67, "gap_is_direct": true, "least_direct_gap_eV": 1.67, "density_g_per_cm3": 5.89, "volume_Å3_per_atom": 11.64, "magnetic_order": "none", "dimensions_of_bonding": 3, "is_polar": true, "nearest_neighbours_Å": {"Ga–N": 1.89, "Ga–O": 1.93, "Zn–N": 1.98}, "neighbours": {"Zn": "2 N at 1.98 Å and 2 O at 2.07 Å [ZnN₂O₂ tetrahedron, angles 101 to 113°]", "Ga": "2 N at 1.89 Å and 2 O at 1.93 Å [GaN₂O₂ tetrahedron, angles 107 to 116°]", "O": "2 Ga at 1.93 Å and 2 Zn at 2.07 Å", "N": "2 Ga at 1.89 Å and 2 Zn at 1.98 Å"}, "shortest_distances_of_other_pairs_Å": {"Zn–Zn": 3.11, "Zn–Ga": 3.14, "Ga–Ga": 3.2}, "lowest_mixture_of_other_formulas": [{"formula": "GaN", "space_group": "P6_3mc", "share_of_atoms": 0.5, "formation_energy_eV_per_atom": -0.653, "structure_is_from": "the Materials Project"}, {"formula": "ZnO", "space_group": "P6_3mc", "share_of_atoms": 0.5, "formation_energy_eV_per_atom": -1.636, "structure_is_from": "the Materials Project"}], "energy_above_that_mixture_meV_per_atom": 33}, "notes_on_the_results": {"notes": ["Through its 2 O and 2 N, Zn shares corners with 4 Zn (Zn–N/O–Zn 101 to 104°) and 8 Ga. Through its 2 O and 2 N, Ga shares corners with 8 Zn and 4 Ga (Ga–N/O–Ga 113 to 116°).", "The crystal lies 42 meV per atom above another structure of this formula, one from our own calculations in space group P3m1. That structure has a formation energy of −1.154 eV per atom and 11.6 Å³ per atom, and is listed with 4 atoms in its primitive cell. On its own mesh of k-points, that structure's gap is 1.7 eV in r²SCAN.", "No moments survive from a start with parallel spins.", "The band gap is direct, at Γ."]}, "run_times": {"relaxation_and_ground_state": ["The learned potential PET-MAD, first guess at the structure, which DFT may not use (8 atoms): 16 s on 4 vCPUs (AMD EPYC).", "r²SCAN single point, 2 runs (8 atoms): 9 s (90 k-points, spin-polarised) and 9 s (400 k-points) on 4 vCPUs (AMD EPYC).", "r²SCAN relaxation (8 atoms, 90 k-points, 5 steps): 15 s on 4 vCPUs (AMD EPYC).", "r²SCAN single point with band energies, 2 runs (8 atoms, 90 k-points): 8 s (bands at 4 k-points) and 12 s (bands at 135 k-points) on 4 vCPUs (AMD EPYC).", "Together these used 4.6 vCPU-minutes."]}}